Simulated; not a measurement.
{"formula": "Ca2LuSbO6", "space_group": "R-3", "property": "electric field gradients and quadrupole couplings", "method": {"name": "r²SCAN", "program": "dft", "known_error": "In our tests on 74 crystals, 83 quadrupole couplings of various elements lay typically 10% from the measured ones, and within 25% four times in five, though small ones can be far off."}, "notes": ["The gradients are for atoms at rest. Vzz is the tensor's principal value of largest size. A coupling is the size of eQVzz/h, for the isotope's tabulated quadrupole moment Q (Stone, IAEA, INDC(NDS)-0833, 2021).", "Spin–orbit coupling is left out, which can move the gradients at and beside Lu and Sb. In our tests it moved some heavy elements' by next to nothing, and Bi's in Bi₂Se₃ by over half.", "The remaining notes are on the crystal's structure and ground state.", "The gap in r²SCAN is typically 20 to 30% too narrow, by our tests.", "With spin–orbit coupling a gap in r²SCAN is usually too narrow, so it needn't be nearer the real one than the gap without."], "structure": {"cell": {"a": 5.711, "c": 13.85}, "sites": [["Ca", "6c", 0, 0, 0.2668], ["Lu", "3a", 0, 0, 0], ["Sb", "3b", 0, 0, 0.5], ["O", "18f", 0.0273, 0.4177, 0.2506]], "relaxed_in": "r²SCAN", "starting_structure": "a calculated one, made by putting other elements into a structure from the Materials Project or the Crystallography Open Database and relaxing it with the learned potential PET-OMat"}, "values": {"sites": {"Ca": {"Vzz_1e21_V_per_m2": 4.08, "asymmetry": 0.0, "isotope": "43Ca", "quadrupole_coupling_size_MHz": 4.03, "highest_NQR_line_MHz": 0.863}, "Lu": {"Vzz_1e21_V_per_m2": 11.1, "asymmetry": 0.0, "isotope": "175Lu", "quadrupole_coupling_size_MHz": 935, "highest_NQR_line_MHz": 200}, "Sb": {"Vzz_1e21_V_per_m2": -1.16, "asymmetry": 0.0, "Vzz_axis": "along c", "isotope": "121Sb", "quadrupole_coupling_size_MHz": 15.2, "highest_NQR_line_MHz": 4.57}, "O": {"Vzz_1e21_V_per_m2": 7.0, "asymmetry": 0.26, "isotope": "17O", "quadrupole_coupling_size_MHz": 4.34, "highest_NQR_line_MHz": 1.28}}}, "ground_state": {"method": "r²SCAN", "program": "dft", "energy_above_hull_meV_per_atom": 27, "magnetic_order": "none"}, "notes_on_the_results": {"notes": ["By Löwdin's projections, Sb's p orbital along the axis of Vzz holds 0.61 electrons, and the two across it 0.60 each on average. These counts move charge from anions to cations, so they compare only between sites with like neighbours, and to about 0.03 electron. In our tests an imbalance of under 0.2 electron followed the gradient poorly.", "The remaining notes are on the crystal's structure and ground state.", "The crystal lies 27 meV per atom above another structure of this formula, one from our own calculations in space group P2_1/c."]}, "run_times": {"this_property": ["r²SCAN single point with electric field gradients (10 atoms, 7×7×7 k-mesh): 13 s on 4 vCPUs (Intel Xeon).", "r²SCAN single point (10 atoms, 7×7×7 k-mesh): 16 s on 4 vCPUs (Intel Xeon).", "Together these used 1.9 vCPU-minutes."]}}